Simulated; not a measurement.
{"what": "One Xe atom of 6.8 eV hits bare Pt(111), at 30° from the normal, as an ion from a plasma would", "aimed_at": "point 9 of an evenly scattered sequence, travelling at 341° from the x axis", "series": "Other records change one of the energy, the projectile, the angle, the aim and the surface.", "method": "Born–Oppenheimer dynamics on r²SCAN forces from plane-wave PAW DFT in VASP, at a cutoff of 400 eV, with the PAW files Pt and Xe_GW, the Γ point, Gaussian smearing of 0.2 eV and no dipole correction. Our script moved the atoms by velocity Verlet, with a varying time step. The slab was relaxed in r²SCAN, to forces of 0.02 eV/Å, and starts at rest, with no thermal or zero-point motion. The Xe arrives as a neutral atom with 6.8 eV far from the surface, and stands for an ion that has been neutralised on its way in. The atoms at the slab's back are on weak springs, with friction and a mass of at least 16 daltons, so that they take up the shock as a deep solid would. Atoms over 5.5 Å to the side of the first contact have a weaker friction, which takes up what would have spread sideways, unless the projectile has touched them or they're off their sites. Spin-polarised states are tried as atoms come loose, but only for H and for those with two or more unpaired electrons when free, and not always for fast ones, which can be taken out from 1 Å beyond a bond's length. If a trial's state is lower, and the atom or group that gains the moment is loose, that gets the difference back as motion, having been pulled back by too high a state. Otherwise the difference is lost. Whatever comes clear of the slab is taken out of the cell, and its energy is corrected for the rest of its way by calculating it and the slab apart. The run ends 60 fs after the last atom had 1 eV or was on its way out, or at a limit of time or steps. It goes on for up to 510 fs after the hardest collision while a halogen, or a projectile heavier than He, is driven in and most of the energy is potential, since it may then rebound. If a bond has changed, an atom other than H is over 2 Å from its place, or the slab has gained or lost an atom, it's then relaxed with its back held, which is a sudden quench.", "surface": "The slab was cut from the bulk crystal, with 5 atomic layers. The lowest 2 are held at the bulk's places. For this impact it was repeated sideways, to 2.33 times the area. The cell is Pt₁₄₀, over 187 Å², and 9.0 Å thick. Here only 28 atoms count as its back, and the rest are free.", "known_errors": "This is one trajectory, and no yield or mean. The first collision changes smoothly with the aim and the energy, but what leaves and what damage stays can change wholly with a shift of a few tenths of an Å, as a real surface's vibrations would bring. The surface is undamaged, where one under a plasma is soon disordered. The electrons stay in their ground state, so an ion's neutralisation energy and any heating of the electrons are left out. The usual cells' sizes and frictions were tested with the learned potential NEP89 and a ZBL repulsion, on 780 impacts of Ar at 25 to 75 eV on 13 surfaces, against cells of about 800 to 1,500 atoms, which for the amorphous ones were wider but no deeper. The projectile's fate was the same in 97%, and the energy that it kept differed by a mean 0.4% of the impact's. Where either cell lost an atom off its top, both lost as many in about 70%. The counts of broken bonds differed by 28% of their mean. In r²SCAN this method passed our check against measured scattering and trapping of noble gases on Pt and W, which doesn't test damage or sputtering. For Xe of 4 to 14 eV on Pt(111), the 89 of 96 trajectories that left at the measured angles lost a mean 47% of their energy, against 53% measured at 800 K (Rettner, Barker and Bethune, Phys. Rev. Lett. 67, 2183 (1991), read off a later replot). Their mean error was 11% of the loss, and 34% of its larger changes, of which 94% had the right sign. That met the mark that we had set beforehand. Of He atoms of 8, 15 and 25 eV on W(100), in a narrower cell of 64 atoms with the c(2×2) reconstruction, 0 of 32, 4 of 32, 9 of 32 weren't reflected, which a thin slab and a short run overstate, against 1%, 6%, 20% measured (van Gorkum and Kornelsen, Radiat. Eff. 52, 25 (1980)). That met the mark that we had set beforehand.", "depths": "Depths count down from the host's top, which is the highest atom of its own elements in the slab at rest, outside any loose molecule, and are negative above that. Bonds are judged by distance.", "first_atoms_near_the_line_of_flight_in_r²SCAN": [{"atom": "Pt", "depth_Å": 0.0, "off_the_line_by_Å": 1.53, "bonded_to": "9 Pt", "its_shortest_bond_Å": 2.77, "Bader_charge_e": -0.05}, {"atom": "Pt", "depth_Å": 0.0, "off_the_line_by_Å": 1.72, "bonded_to": "9 Pt", "its_shortest_bond_Å": 2.77, "Bader_charge_e": -0.05}, {"atom": "Pt", "depth_Å": 0.0, "off_the_line_by_Å": 1.24, "bonded_to": "9 Pt", "its_shortest_bond_Å": 2.77, "Bader_charge_e": -0.05}, {"atom": "Pt", "depth_Å": 2.33, "off_the_line_by_Å": 1.18, "bonded_to": "12 Pt", "its_shortest_bond_Å": 2.77, "Bader_charge_e": 0.04}], "outcome_in_r²SCAN": "The Xe is reflected, and keeps 2.85 eV (41.9% of its energy). Nothing else leaves within 417 fs. No bond is left broken or new.", "the_trajectory_in_r²SCAN": {"fs": 417, "steps": 78, "the_projectile's_greatest_depth_Å": -1.71, "its_closest_approaches_Å": {"Pt": 2.2}, "what_came_clear": [{"what": "Xe", "through": "the top", "clear_after_fs": 357, "kinetic_energy_far_away_eV": 2.85, "degrees_from_the_normal": 50, "turned_by_degrees": 100, "cost_of_the_rest_of_its_way_when_taken_out_eV": 0.04}], "greatest_kinetic_energy_of_one_of_the_slab's_atoms_eV": {"Pt": {"in_the_trajectory": 1.44, "from_a_head-on_collision_of_two_free_atoms": 6.54}}, "where_the_energy_is_at_the_end_eV": {"the_motion_of_all_that_left": 2.85, "the_motion_of_all_that_stayed": 1.3, "potential_energy": 1.6, "taken_up_by_friction": 1.04, "lost_by_the_total's_error": 0.0}, "some_steps": {"columns": ["fs", "the projectile's depth, Å", "its kinetic energy, eV", "its nearest atom, Å", "the slab's kinetic energy, eV", "the potential energy, eV"], "rows": [[1.3, -4.23, 6.87, "Pt 4.45", 0.0, -0.07], [24.0, -3.61, 6.91, "Pt 3.80", 0.0, -0.11], [44.4, -3.04, 6.86, "Pt 3.21", 0.0, -0.06], [65.1, -2.48, 6.4, "Pt 2.66", 0.01, 0.39], [87.5, -1.95, 4.12, "Pt 2.23", 0.21, 2.47], [92.8, -1.87, 3.42, "Pt 2.20", 0.44, 2.96], [122.6, -1.71, 2.47, "Pt 2.43", 1.97, 2.34], [158.6, -1.96, 2.73, "Pt 2.59", 1.65, 2.4], [218.6, -2.71, 2.97, "Pt 3.17", 1.26, 2.43], [248.6, -3.13, 2.98, "Pt 3.56", 1.19, 2.42], [278.6, -3.54, 2.96, "Pt 4.01", 1.3, 2.27], [338.6, -4.35, 2.9, "Pt 4.57", 1.97, 1.37], [380.6, null, null, null, 1.98, 1.11]]}}, "the_hardest_collision": {"about": "The step with the greatest force on the projectile, before anything had left. Its potential energy counts from the slab at rest and the projectile far away, and is a single point in each method on r²SCAN's structures. ", "fs": 92.8, "depth_Å": -1.87, "nearest_atom": "Pt", "distance_Å": 2.2, "r²SCAN_force_eV_per_Å": 10.4, "the_projectile's_kinetic_energy_eV": 3.42, "potential_energy_eV": {"r²SCAN": 2.96, "r²SCAN+rVV10": 2.63, "PBEsol": 2.37, "RPBE": 3.76}, "the_methods'_spread": "1.39 eV, which is 20% of the impact's energy"}, "starting_structure": {"about": "36 atoms at and beneath the first contact, relaxed in r²SCAN. All places are in Cartesian Å, with x and y from the aim, and z from the host's top. The line of flight crosses x = y = 0 at z = 2.00.", "cell": [[14.422, 2.776, 0.0], [-9.615, 11.102, 0.0], [0.0, 0.0, 23.0]], "atoms": ["Pt -2.31 -0.41 0.00", "Pt 0.09 -1.80 0.00", "Pt -2.31 2.37 0.00", "Pt 2.50 2.37 0.00", "Pt -4.71 0.98 0.00", "Pt 2.50 -3.19 0.00", "Pt 0.09 -4.57 0.00", "Pt -4.71 3.75 0.00", "Pt 4.90 0.98 0.00", "Pt 2.50 5.14 0.00", "Pt 0.09 0.98 0.00", "Pt 2.50 -0.41 0.00", "Pt 0.10 3.75 0.00", "Pt -2.31 -3.19 0.00", "Pt -4.71 -1.80 0.00", "Pt -2.31 5.14 0.00", "Pt 4.90 -1.80 0.00", "Pt -0.70 -0.41 -2.33", "Pt -0.71 2.37 -2.33", "Pt 1.70 0.98 -2.33", "Pt -3.11 0.98 -2.33", "Pt 1.70 -1.80 -2.33", "Pt -3.11 -1.79 -2.33", "Pt -0.71 -3.18 -2.33", "Pt 1.70 3.76 -2.33", "Pt -3.11 3.76 -2.33", "Pt 4.10 -0.41 -2.33", "Pt -0.70 5.14 -2.33", "Pt -5.51 -0.41 -2.33", "Pt 4.10 2.37 -2.33", "Pt 1.70 -4.57 -2.33", "Pt -1.51 0.98 -4.62", "Pt 0.90 -0.41 -4.62", "Pt -1.51 -1.79 -4.62", "Pt 0.90 2.37 -4.62", "Pt -3.91 -0.40 -4.62"]}, "run_times": ["r²SCAN relaxation in VASP (140 atoms): 4,048 s on 32 vCPUs (AMD EPYC).", "single points of a free atom or molecule in VASP, in several spin states (r²SCAN) (1 atoms): 139 s on 16 vCPUs (AMD EPYC).", "a leg of a r²SCAN trajectory in VASP, 2 runs (141 atoms): 1,863 to 12,442 s each on 32 vCPUs (AMD EPYC).", "single points in VASP (r²SCAN, r²SCAN+rVV10, PBEsol, RPBE), 2 runs (140 to 141 atoms): 1,139 to 1,318 s each on 32 vCPUs (AMD EPYC, Intel Xeon).", "single points of a free atom or molecule in VASP, in several spin states (r²SCAN, r²SCAN+rVV10, PBEsol, RPBE) (1 atoms): 111 s on 16 vCPUs (AMD EPYC).", "r²SCAN single point in VASP, with Bader's charges by critic2 (140 atoms): 1,088 s on 32 vCPUs (Intel Xeon)."]}